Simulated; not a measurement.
{"formula": "CaLa5Te6", "space_group": "C2/m", "property": "Bader charges", "method": {"name": "r²SCAN+rVV10, with Bader's analysis of the density", "program": "our DFT code", "known_error": "In our tests on over 100 crystals, our DFT code's and VASP's mean charges of an element differed by 0.01 e in the median, and by about 0.3 e at most, in perchlorates, where our DFT code's match a calculation with all the electrons."}, "notes": ["A Bader charge is not an oxidation state: in a salt it's usually smaller, and in an alloy it also counts how the atoms share the space.", "Our own script averages the atoms' charges, and gives any maximum of the density on a bond between two like atoms of a non-metal or metalloid to those atoms.", "Electrons between the atoms, as in an electride, count as an atom's unless the density has a maximum there.", "The values leave out spin–orbit coupling."], "structure": {"cell": {"a": 7.899, "b": 13.649, "c": 7.884, "beta": 109.42}, "sites": [["Ca", "2a", 0, 0, 0], ["La", "2d", 0, 0.5, 0.5], ["La", "4g", 0, 0.3339, 0], ["La", "4h", 0, 0.1692, 0.5], ["Te", "4i", 0.2433, 0, 0.7531], ["Te", "8j", 0.2442, 0.1628, 0.2449]], "relaxed_in": "r²SCAN+rVV10", "starting_structure": "a calculated one from the Alexandria database"}, "values": {"mean_charges_e": {"Ca": 1.43, "La": 1.5, "Te": -1.49}, "mean_basin_volumes_Å3": {"Ca": 14.7, "La": 24.9, "Te": 43.6}}, "ground_state": {"method": "r²SCAN+rVV10", "program": "our DFT code", "energy_above_hull_meV_per_atom": 17, "magnetic_order": "none"}, "run_times": {"this_property": ["Our DFT code, r²SCAN+rVV10 single point with Bader charges (12 atoms, 294 k-points): 36 s on 16 vCPUs (AMD EPYC)."]}}